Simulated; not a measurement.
{"formula": "LiPb2CeS4", "space_group": "P2/m", "property": "a calculation that gave no result", "of": {"calculation": "an absorption spectrum", "settings": {"gap": "HSE06", "wavelength": 589, "thickness": 500}}, "method": {"name": "an absorption spectrum, for the crystal as relaxed in r²SCAN", "program": "dft"}, "notes": ["The remaining notes are on the crystal's structure and ground state.", "r²SCAN leaves the 4f electron of trivalent Ce at the Fermi level, which can make an insulator a metal. A partly filled 4f shell has several states in r²SCAN, and a calculation can end in one that is up to 0.1 eV per atom above the lowest.", "The ground state leaves out spin–orbit coupling, which may narrow its gap.", "r²SCAN can choose the wrong magnetic order, or give one to a crystal that really has none."], "caution": "The crystal's structure or ground state is in some doubt; see the notes after the results.", "structure": {"cell": {"a": 6.983, "b": 4.157, "c": 7.229, "beta": 108.66}, "sites": [["Li", "1a", 0, 0, 0], ["Pb", "1f", 0, 0.5, 0.5], ["Pb", "1g", 0.5, 0, 0.5], ["Ce", "1e", 0.5, 0.5, 0], ["S", "2m", 0.2511, 0, 0.7684], ["S", "2n", 0.247, 0.5, 0.2351]], "relaxed_in": "r²SCAN", "starting_structure": "a calculated one from the Alexandria database"}, "ground_state": {"method": "r²SCAN", "program": "dft", "energy_above_hull_meV_per_atom": 49, "magnetic_order": "antiferromagnetic", "kind_of_order_is_decided_in_this_method": false}, "notes_on_the_results": {"notes": ["The electrons settled in another state when the spectrum was calculated.", "The remaining notes are on the crystal's structure and ground state.", "The magnetic order is undecided, since the lowest states are too close to rank with confidence.", "The magnetic order is in doubt, since the runs that ranked the orders may have filled the orbitals differently.", "Beside the open 4f shell of trivalent Ce, the gap in r²SCAN usually opens at the 4f levels, and one of this size was typically a third of HSE06's in our tests."]}, "run_times": {"this_calculation": ["r²SCAN single point with independent-particle optics (16 atoms, 120 k-points, 1 k-point for the optics, 49 empty bands, spin-polarised): 94 s on 16 vCPUs (Intel Xeon)."]}}